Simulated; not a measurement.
{"formula": "Sr2FeWO6", "space_group": "P-1", "property": "altermagnetism and spin splitting", "method": {"name": "r²SCAN+U (U = 2.5 eV on Fe and 3 eV on W)", "program": "dft", "known_error": "Its classing of a given order agreed with a second analysis for all 137 antiferromagnets in our tests, so it is as sure as the calculated order and structure."}, "notes": ["The values leave out spin–orbit coupling.", "The remaining notes are on the crystal's structure and ground state.", "In our tests on oxides, the gap in r²SCAN with a U missed measured ones by 0.5 eV on average, and was about as often too wide as too narrow.", "r²SCAN+U can choose the wrong magnetic order, or give one to a crystal that really has none."], "caution": "The crystal's structure or ground state is in some doubt; see the notes after the results.", "values": {"is_altermagnet": false, "largest_spin_moment_within_a_sphere_μB": 3.45}, "measured": ["Measured on Sr2FeWO6 (P21/c): ordered moment 3.86 μB (for Fe, 10 K, neutron powder diffraction)."], "structure": {"cell": {"a": 5.578, "b": 5.662, "c": 9.701, "alpha": 89.45, "beta": 73.37, "gamma": 60.85}, "sites": [["Sr", "2i", 0.2422, 0.3795, 0.1267], ["Sr", "2i", 0.2523, 0.8744, 0.6218], ["Fe", "1a", 0, 0, 0], ["Fe", "1g", 0, 0.5, 0.5], ["W", "2i", 0.4943, 0.7521, 0.2485], ["O", "2i", 0.201, 0.8559, 0.1537], ["O", "2i", 0.2299, 0.3471, 0.6524], ["O", "2i", 0.2408, 0.0931, 0.3791], ["O", "2i", 0.2629, 0.5914, 0.8801], ["O", "2i", 0.3095, 0.583, 0.3807], ["O", "2i", 0.3294, 0.0866, 0.8838]], "relaxed_in": "r²SCAN+U (U = 2.5 eV on Fe and 3 eV on W)", "starting_structure": "a calculated one from the Materials Project"}, "ground_state": {"method": "r²SCAN+U", "program": "dft", "energy_above_hull_meV_per_atom": 0, "magnetic_order": "antiferromagnetic"}, "notes_on_the_results": {"notes": ["In the calculated order, spins are opposed in all of the Fe1–Fe2 pairs at 5.59 Å and in none at 5.64 Å. An element's sites are numbered as they come in the structure. The real crystal's pattern can be another.", "It isn't an altermagnet, since a translation takes one spin's atoms to the other's, which makes the two spins' bands the same at every k-point. None of the orders that were searched is one.", "The remaining notes are on the crystal's structure and ground state.", "The crystal's relaxation began in space group P1 with 20 atoms in the primitive cell, and ended within 0.03 Å of the higher symmetry of space group P-1.", "The lowest calculated mixture of competing phases rests on the fitted energy of Fe, with which that metal's compounds are usually off by 0.1 eV for each of its atoms, and seldom by over 0.3. Alloys and other metal-rich compounds of Fe are left out in r²SCAN+U, and one of them might lower the mixture."]}}